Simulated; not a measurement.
{"series": "Selective deposition: ZnEt₂ [diethylzinc] on each surface", "what_changes": "the surface", "about": "These values are gathered from the members' own records, and the series may have further members that aren't given here. A pair of members is compared in the methods that have both. The methods disagree on it if two put it in opposite orders, each by more than any stated margin, and it's otherwise too close to tell if one is within that margin. Signs are counted likewise. A percentage is null where the mean size is within the margin. Agreement between methods doesn't show that they're right.", "quantities": [{"quantity": "the whole molecule's adsorption energy, in eV", "methods_and_checks": ["Plane-wave PAW DFT on slabs in the DFT code. Learned potentials proposed the structures, r²SCAN+rVV10 converged them, and any other method is a single point on those. Energies have no zero-point terms. The fastest of the searched reactions is taken for each member, by transition-state theory at 250 °C and 10 Pa, so its sort can change along the series. No rate can exceed the gas's collisions with a site. A star marks what is bound to the surface, and an amorphous face is one small patch, whose sites may not be typical. A product can fall back until its by-product leaves, or until a further step uses it up, which is assumed to take a second. An H atom that splits off an arriving molecule on a metal is assumed not to return. This method's transition states missed our check against measurements: r²SCAN+rVV10 put 18 of 19, mostly of small molecules on silicon and metals, lower against the gas than experiments do, and was off by 0.38 eV on average (76% of their mean size, or 3.7 decades in a rate at 250 °C), and rev-vdW-DF2 by 0.30 eV (59%). A second check judged r²SCAN+rVV10's mean errors by pass marks that we fixed beforehand. Its measurements are mostly of small molecules, and its desorptions mostly of weakly bound ones, near 200 K. The 55 free-energy barriers to desorption from metals were 22% off, mostly too high, which passes, but is no better than guessing one value for all (rev-vdW-DF2 was 30% off, mostly too low, and misses). Without Au and Ag r²SCAN+rVV10's error is 32%, which would miss. The 31 on bare oxides and graphite were 18% off, which passes (rev-vdW-DF2 was 29% off, and misses). The 20 prefactors of desorption were 1.5 decades off, mostly too high, which only just passes, but is no better than guessing one value for all. The 16 free-energy barriers to a first reaction on metals were 26% off, mostly too low, which misses (rev-vdW-DF2 was 26% off, mostly too low, and misses). The 14 free-energy barriers to a layer's decomposition on metals were 51% off, mostly too high, which misses, and is no better than guessing one value for all (rev-vdW-DF2 was 50% off, and misses). The worst was four times too high, in a perfect layer that left its fragments no free site, and 3 more layers gave no value. The 10 chances that a precursor reacts at a collision were 4.2 decades off, too high in 8, which misses, and is no better than guessing one value for all (rev-vdW-DF2 was 4.0 decades off, too high in 8, and misses). About half of those references are our estimates from the dose that saturates a face, whereas the calculation is for its best site. The 12 chances that H₂ or CH₄ reacts at a collision with a metal were 1.6 decades off, too high in 12, which passes (rev-vdW-DF2 was 1.0 decades off, too high in 10, and passes). The 43 full layers' densities were 27% off, which misses. On metals the outcome was right for 42 of 43 molecules that react on heating, and 18 of 27 that leave whole, which misses. Another 5 of its slowest cases hadn't ended. No rate was checked for a precursor of Mo, Ru or Hf, on a native oxide, or for any precursor on a layer. These are calculated steps on ideal slabs, and no forecast of whether or where a film grows, even where the methods agree. A rule that we built on such steps called 22 of 50 published cases of selective deposition rightly (44%), where always saying “no selectivity” gets 25."], "members": [{"member": "amorphous Al₂O₃ with 7.2 OH per nm²", "r²SCAN+rVV10": -1.12, "rev-vdW-DF2": -0.85, "optB88-vdW": -1.09, "HSE06-D3(BJ)": -1.15, "ωB97M-V": -1.15}, {"member": "amorphous HfO₂ with 6.7 OH per nm²", "r²SCAN+rVV10": -1.06, "rev-vdW-DF2": -0.75, "optB88-vdW": -1.0, "HSE06-D3(BJ)": -1.16, "ωB97M-V": -1.09}, {"member": "bare Mo(110)", "r²SCAN+rVV10": -2.04, "rev-vdW-DF2": -1.68, "optB88-vdW": -1.68}, {"member": "bare TiN(100)", "r²SCAN+rVV10": -1.28, "rev-vdW-DF2": -0.91, "optB88-vdW": -1.04}], "agreement": {"margin": 0.03, "all methods": {"on_each_member's_sign": {"agree": 4, "disagree": 0}, "on_each_pair's_order": {"agree": 4, "disagree": 1, "too_close_to_tell": 1}}, "rev-vdW-DF2 against r²SCAN+rVV10": {"on_each_member's_sign": {"agree": 4, "disagree": 0}, "on_each_pair's_order": {"agree": 6, "disagree": 0}, "mean_difference": 0.328, "mean_absolute_difference_as_percent_of_the_mean_size": 23.8, "mean_absolute_difference_in_changes_between_members_as_percent_of_their_mean_size": 11.3}, "optB88-vdW against r²SCAN+rVV10": {"on_each_member's_sign": {"agree": 4, "disagree": 0}, "on_each_pair's_order": {"agree": 5, "disagree": 1}, "mean_difference": 0.173, "mean_absolute_difference_as_percent_of_the_mean_size": 12.5, "mean_absolute_difference_in_changes_between_members_as_percent_of_their_mean_size": 37.7}, "HSE06-D3(BJ) against r²SCAN+rVV10": {"on_each_member's_sign": {"agree": 2, "disagree": 0}, "on_each_pair's_order": {"agree": 0, "disagree": 0, "too_close_to_tell": 1}, "mean_difference": -0.065, "mean_absolute_difference_as_percent_of_the_mean_size": 6.0, "mean_absolute_difference_in_changes_between_members_as_percent_of_their_mean_size": 116.7}, "ωB97M-V against r²SCAN+rVV10": {"on_each_member's_sign": {"agree": 2, "disagree": 0}, "on_each_pair's_order": {"agree": 1, "disagree": 0}, "mean_difference": -0.03, "mean_absolute_difference_as_percent_of_the_mean_size": 2.8, "mean_absolute_difference_in_changes_between_members_as_percent_of_their_mean_size": 0.0}}}, {"quantity": "the energy of the fastest reaction's top, from the reactants, in eV", "methods_and_checks": ["Plane-wave PAW DFT on slabs in the DFT code. Learned potentials proposed the structures, r²SCAN+rVV10 converged them, and any other method is a single point on those. Energies have no zero-point terms. The fastest of the searched reactions is taken for each member, by transition-state theory at 250 °C and 10 Pa, so its sort can change along the series. No rate can exceed the gas's collisions with a site. A star marks what is bound to the surface, and an amorphous face is one small patch, whose sites may not be typical. A product can fall back until its by-product leaves, or until a further step uses it up, which is assumed to take a second. An H atom that splits off an arriving molecule on a metal is assumed not to return. This method's transition states missed our check against measurements: r²SCAN+rVV10 put 18 of 19, mostly of small molecules on silicon and metals, lower against the gas than experiments do, and was off by 0.38 eV on average (76% of their mean size, or 3.7 decades in a rate at 250 °C), and rev-vdW-DF2 by 0.30 eV (59%). A second check judged r²SCAN+rVV10's mean errors by pass marks that we fixed beforehand. Its measurements are mostly of small molecules, and its desorptions mostly of weakly bound ones, near 200 K. The 55 free-energy barriers to desorption from metals were 22% off, mostly too high, which passes, but is no better than guessing one value for all (rev-vdW-DF2 was 30% off, mostly too low, and misses). Without Au and Ag r²SCAN+rVV10's error is 32%, which would miss. The 31 on bare oxides and graphite were 18% off, which passes (rev-vdW-DF2 was 29% off, and misses). The 20 prefactors of desorption were 1.5 decades off, mostly too high, which only just passes, but is no better than guessing one value for all. The 16 free-energy barriers to a first reaction on metals were 26% off, mostly too low, which misses (rev-vdW-DF2 was 26% off, mostly too low, and misses). The 14 free-energy barriers to a layer's decomposition on metals were 51% off, mostly too high, which misses, and is no better than guessing one value for all (rev-vdW-DF2 was 50% off, and misses). The worst was four times too high, in a perfect layer that left its fragments no free site, and 3 more layers gave no value. The 10 chances that a precursor reacts at a collision were 4.2 decades off, too high in 8, which misses, and is no better than guessing one value for all (rev-vdW-DF2 was 4.0 decades off, too high in 8, and misses). About half of those references are our estimates from the dose that saturates a face, whereas the calculation is for its best site. The 12 chances that H₂ or CH₄ reacts at a collision with a metal were 1.6 decades off, too high in 12, which passes (rev-vdW-DF2 was 1.0 decades off, too high in 10, and passes). The 43 full layers' densities were 27% off, which misses. On metals the outcome was right for 42 of 43 molecules that react on heating, and 18 of 27 that leave whole, which misses. Another 5 of its slowest cases hadn't ended. No rate was checked for a precursor of Mo, Ru or Hf, on a native oxide, or for any precursor on a layer. These are calculated steps on ideal slabs, and no forecast of whether or where a film grows, even where the methods agree. A rule that we built on such steps called 22 of 50 published cases of selective deposition rightly (44%), where always saying “no selectivity” gets 25."], "members": [{"member": "amorphous Al₂O₃ with 7.2 OH per nm²", "note": "O–H* + ZnEt₂ → O–ZnEt* + C₂H₆.", "r²SCAN+rVV10": -0.71, "rev-vdW-DF2": -0.42, "optB88-vdW": -0.63, "HSE06-D3(BJ)": -0.64, "ωB97M-V": -0.57}, {"member": "amorphous HfO₂ with 6.7 OH per nm²", "note": "O–H* + ZnEt₂ → O–ZnEt* + C₂H₆.", "r²SCAN+rVV10": -0.45, "rev-vdW-DF2": -0.18, "optB88-vdW": -0.31, "HSE06-D3(BJ)": -0.46, "ωB97M-V": -0.27}, {"member": "bare Mo(110)", "note": "ZnEt₂ → C₄H₉Zn* + H*, by C–H scission. In its product's settled form a further bond (Zn–C) is 37% longer than in the gas, and so has all but parted.", "r²SCAN+rVV10": -1.72, "rev-vdW-DF2": -1.42, "optB88-vdW": -1.4}, {"member": "bare TiN(100)", "note": "ZnEt₂ → C₄H₉Zn* + H*, by C–H scission, on the face's metal atoms. Another reaction is quicker, but mostly turns back (ZnEt₂ → ZnEt* + Et*).", "r²SCAN+rVV10": 0.51, "rev-vdW-DF2": 0.86, "optB88-vdW": 0.72}], "agreement": {"margin": 0.03, "all methods": {"on_each_member's_sign": {"agree": 4, "disagree": 0}, "on_each_pair's_order": {"agree": 6, "disagree": 0}}, "rev-vdW-DF2 against r²SCAN+rVV10": {"on_each_member's_sign": {"agree": 4, "disagree": 0}, "on_each_pair's_order": {"agree": 6, "disagree": 0}, "mean_difference": 0.302, "mean_absolute_difference_as_percent_of_the_mean_size": 35.7, "mean_absolute_difference_in_changes_between_members_as_percent_of_their_mean_size": 3.6}, "optB88-vdW against r²SCAN+rVV10": {"on_each_member's_sign": {"agree": 4, "disagree": 0}, "on_each_pair's_order": {"agree": 6, "disagree": 0}, "mean_difference": 0.188, "mean_absolute_difference_as_percent_of_the_mean_size": 22.1, "mean_absolute_difference_in_changes_between_members_as_percent_of_their_mean_size": 11.4}, "HSE06-D3(BJ) against r²SCAN+rVV10": {"on_each_member's_sign": {"agree": 2, "disagree": 0}, "on_each_pair's_order": {"agree": 1, "disagree": 0}, "mean_difference": 0.03, "mean_absolute_difference_as_percent_of_the_mean_size": 6.9, "mean_absolute_difference_in_changes_between_members_as_percent_of_their_mean_size": 30.8}, "ωB97M-V against r²SCAN+rVV10": {"on_each_member's_sign": {"agree": 2, "disagree": 0}, "on_each_pair's_order": {"agree": 1, "disagree": 0}, "mean_difference": 0.16, "mean_absolute_difference_as_percent_of_the_mean_size": 27.6, "mean_absolute_difference_in_changes_between_members_as_percent_of_their_mean_size": 15.4}}}, {"quantity": "the fastest reaction's barrier from the bound molecule, in eV", "methods_and_checks": ["Plane-wave PAW DFT on slabs in the DFT code. Learned potentials proposed the structures, r²SCAN+rVV10 converged them, and any other method is a single point on those. Energies have no zero-point terms. The fastest of the searched reactions is taken for each member, by transition-state theory at 250 °C and 10 Pa, so its sort can change along the series. No rate can exceed the gas's collisions with a site. A star marks what is bound to the surface, and an amorphous face is one small patch, whose sites may not be typical. A product can fall back until its by-product leaves, or until a further step uses it up, which is assumed to take a second. An H atom that splits off an arriving molecule on a metal is assumed not to return. This method's transition states missed our check against measurements: r²SCAN+rVV10 put 18 of 19, mostly of small molecules on silicon and metals, lower against the gas than experiments do, and was off by 0.38 eV on average (76% of their mean size, or 3.7 decades in a rate at 250 °C), and rev-vdW-DF2 by 0.30 eV (59%). A second check judged r²SCAN+rVV10's mean errors by pass marks that we fixed beforehand. Its measurements are mostly of small molecules, and its desorptions mostly of weakly bound ones, near 200 K. The 55 free-energy barriers to desorption from metals were 22% off, mostly too high, which passes, but is no better than guessing one value for all (rev-vdW-DF2 was 30% off, mostly too low, and misses). Without Au and Ag r²SCAN+rVV10's error is 32%, which would miss. The 31 on bare oxides and graphite were 18% off, which passes (rev-vdW-DF2 was 29% off, and misses). The 20 prefactors of desorption were 1.5 decades off, mostly too high, which only just passes, but is no better than guessing one value for all. The 16 free-energy barriers to a first reaction on metals were 26% off, mostly too low, which misses (rev-vdW-DF2 was 26% off, mostly too low, and misses). The 14 free-energy barriers to a layer's decomposition on metals were 51% off, mostly too high, which misses, and is no better than guessing one value for all (rev-vdW-DF2 was 50% off, and misses). The worst was four times too high, in a perfect layer that left its fragments no free site, and 3 more layers gave no value. The 10 chances that a precursor reacts at a collision were 4.2 decades off, too high in 8, which misses, and is no better than guessing one value for all (rev-vdW-DF2 was 4.0 decades off, too high in 8, and misses). About half of those references are our estimates from the dose that saturates a face, whereas the calculation is for its best site. The 12 chances that H₂ or CH₄ reacts at a collision with a metal were 1.6 decades off, too high in 12, which passes (rev-vdW-DF2 was 1.0 decades off, too high in 10, and passes). The 43 full layers' densities were 27% off, which misses. On metals the outcome was right for 42 of 43 molecules that react on heating, and 18 of 27 that leave whole, which misses. Another 5 of its slowest cases hadn't ended. No rate was checked for a precursor of Mo, Ru or Hf, on a native oxide, or for any precursor on a layer. These are calculated steps on ideal slabs, and no forecast of whether or where a film grows, even where the methods agree. A rule that we built on such steps called 22 of 50 published cases of selective deposition rightly (44%), where always saying “no selectivity” gets 25."], "members": [{"member": "amorphous Al₂O₃ with 7.2 OH per nm²", "note": "O–H* + ZnEt₂ → O–ZnEt* + C₂H₆.", "r²SCAN+rVV10": 0.41, "rev-vdW-DF2": 0.43, "optB88-vdW": 0.47, "HSE06-D3(BJ)": 0.51, "ωB97M-V": 0.59}, {"member": "amorphous HfO₂ with 6.7 OH per nm²", "note": "O–H* + ZnEt₂ → O–ZnEt* + C₂H₆.", "r²SCAN+rVV10": 0.61, "rev-vdW-DF2": 0.57, "optB88-vdW": 0.7, "HSE06-D3(BJ)": 0.71, "ωB97M-V": 0.83}, {"member": "bare Mo(110)", "note": "ZnEt₂ → C₄H₉Zn* + H*, by C–H scission. In its product's settled form a further bond (Zn–C) is 37% longer than in the gas, and so has all but parted.", "r²SCAN+rVV10": 0.32, "rev-vdW-DF2": 0.26, "optB88-vdW": 0.28}, {"member": "bare TiN(100)", "note": "ZnEt₂ → C₄H₉Zn* + H*, by C–H scission, on the face's metal atoms. Another reaction is quicker, but mostly turns back (ZnEt₂ → ZnEt* + Et*).", "r²SCAN+rVV10": 1.79, "rev-vdW-DF2": 1.77, "optB88-vdW": 1.75}], "agreement": {"margin": 0.03, "all methods": {"on_each_member's_sign": {"agree": 4, "disagree": 0}, "on_each_pair's_order": {"agree": 6, "disagree": 0}}, "rev-vdW-DF2 against r²SCAN+rVV10": {"on_each_member's_sign": {"agree": 4, "disagree": 0}, "on_each_pair's_order": {"agree": 6, "disagree": 0}, "mean_difference": -0.025, "mean_absolute_difference_as_percent_of_the_mean_size": 4.5, "mean_absolute_difference_in_changes_between_members_as_percent_of_their_mean_size": 5.6}, "optB88-vdW against r²SCAN+rVV10": {"on_each_member's_sign": {"agree": 4, "disagree": 0}, "on_each_pair's_order": {"agree": 6, "disagree": 0}, "mean_difference": 0.0175, "mean_absolute_difference_as_percent_of_the_mean_size": 7.3, "mean_absolute_difference_in_changes_between_members_as_percent_of_their_mean_size": 10.6}, "HSE06-D3(BJ) against r²SCAN+rVV10": {"on_each_member's_sign": {"agree": 2, "disagree": 0}, "on_each_pair's_order": {"agree": 1, "disagree": 0}, "mean_difference": 0.1, "mean_absolute_difference_as_percent_of_the_mean_size": 19.6, "mean_absolute_difference_in_changes_between_members_as_percent_of_their_mean_size": 0.0}, "ωB97M-V against r²SCAN+rVV10": {"on_each_member's_sign": {"agree": 2, "disagree": 0}, "on_each_pair's_order": {"agree": 1, "disagree": 0}, "mean_difference": 0.2, "mean_absolute_difference_as_percent_of_the_mean_size": 39.2, "mean_absolute_difference_in_changes_between_members_as_percent_of_their_mean_size": 20.0}}}, {"quantity": "the fastest reaction's effective free-energy barrier G at 250 °C and 10 Pa, in eV, such that its rate for a site is (kT/h) exp(−G/kT)", "methods_and_checks": ["Plane-wave PAW DFT on slabs in the DFT code. Learned potentials proposed the structures, r²SCAN+rVV10 converged them, and any other method is a single point on those. Energies have no zero-point terms. The fastest of the searched reactions is taken for each member, by transition-state theory at 250 °C and 10 Pa, so its sort can change along the series. No rate can exceed the gas's collisions with a site. A star marks what is bound to the surface, and an amorphous face is one small patch, whose sites may not be typical. A product can fall back until its by-product leaves, or until a further step uses it up, which is assumed to take a second. An H atom that splits off an arriving molecule on a metal is assumed not to return. This method's transition states missed our check against measurements: r²SCAN+rVV10 put 18 of 19, mostly of small molecules on silicon and metals, lower against the gas than experiments do, and was off by 0.38 eV on average (76% of their mean size, or 3.7 decades in a rate at 250 °C), and rev-vdW-DF2 by 0.30 eV (59%). A second check judged r²SCAN+rVV10's mean errors by pass marks that we fixed beforehand. Its measurements are mostly of small molecules, and its desorptions mostly of weakly bound ones, near 200 K. The 55 free-energy barriers to desorption from metals were 22% off, mostly too high, which passes, but is no better than guessing one value for all (rev-vdW-DF2 was 30% off, mostly too low, and misses). Without Au and Ag r²SCAN+rVV10's error is 32%, which would miss. The 31 on bare oxides and graphite were 18% off, which passes (rev-vdW-DF2 was 29% off, and misses). The 20 prefactors of desorption were 1.5 decades off, mostly too high, which only just passes, but is no better than guessing one value for all. The 16 free-energy barriers to a first reaction on metals were 26% off, mostly too low, which misses (rev-vdW-DF2 was 26% off, mostly too low, and misses). The 14 free-energy barriers to a layer's decomposition on metals were 51% off, mostly too high, which misses, and is no better than guessing one value for all (rev-vdW-DF2 was 50% off, and misses). The worst was four times too high, in a perfect layer that left its fragments no free site, and 3 more layers gave no value. The 10 chances that a precursor reacts at a collision were 4.2 decades off, too high in 8, which misses, and is no better than guessing one value for all (rev-vdW-DF2 was 4.0 decades off, too high in 8, and misses). About half of those references are our estimates from the dose that saturates a face, whereas the calculation is for its best site. The 12 chances that H₂ or CH₄ reacts at a collision with a metal were 1.6 decades off, too high in 12, which passes (rev-vdW-DF2 was 1.0 decades off, too high in 10, and passes). The 43 full layers' densities were 27% off, which misses. On metals the outcome was right for 42 of 43 molecules that react on heating, and 18 of 27 that leave whole, which misses. Another 5 of its slowest cases hadn't ended. No rate was checked for a precursor of Mo, Ru or Hf, on a native oxide, or for any precursor on a layer. These are calculated steps on ideal slabs, and no forecast of whether or where a film grows, even where the methods agree. A rule that we built on such steps called 22 of 50 published cases of selective deposition rightly (44%), where always saying “no selectivity” gets 25."], "members": [{"member": "amorphous Al₂O₃ with 7.2 OH per nm²", "note": "O–H* + ZnEt₂ → O–ZnEt* + C₂H₆. In r²SCAN+rVV10 that rate is 10^4.3 s⁻¹.", "r²SCAN+rVV10": 0.91, "rev-vdW-DF2": 1.04, "optB88-vdW": 0.91, "HSE06-D3(BJ)": 0.91, "ωB97M-V": 0.93}, {"member": "amorphous HfO₂ with 6.7 OH per nm²", "note": "O–H* + ZnEt₂ → O–ZnEt* + C₂H₆. In r²SCAN+rVV10 that rate is 10^3.5 s⁻¹.", "r²SCAN+rVV10": 0.99, "rev-vdW-DF2": 1.26, "optB88-vdW": 1.13, "HSE06-D3(BJ)": 0.99, "ωB97M-V": 1.17}, {"member": "bare Mo(110)", "note": "ZnEt₂ → C₄H₉Zn* + H*, by C–H scission. In its product's settled form a further bond (Zn–C) is 37% longer than in the gas, and so has all but parted. In r²SCAN+rVV10 that rate is 10^4.3 s⁻¹. Even unreacted, the molecule stays bound for over a second.", "r²SCAN+rVV10": 0.91, "rev-vdW-DF2": 0.91, "optB88-vdW": 0.91}, {"member": "bare TiN(100)", "note": "ZnEt₂ → C₄H₉Zn* + H*, by C–H scission, on the face's metal atoms. Another reaction is quicker, but mostly turns back (ZnEt₂ → ZnEt* + Et*). No value is given, since a reaction is crossed far faster than any lasts, so that the rate would rest on what happens next."}], "agreement": {"margin": 0.05, "all methods": {"on_each_member's_sign": {"agree": 3, "disagree": 0}, "on_each_pair's_order": {"agree": 2, "disagree": 0, "too_close_to_tell": 1}}, "rev-vdW-DF2 against r²SCAN+rVV10": {"on_each_member's_sign": {"agree": 3, "disagree": 0}, "on_each_pair's_order": {"agree": 2, "disagree": 0, "too_close_to_tell": 1}, "mean_difference": 0.133, "mean_absolute_difference_as_percent_of_the_mean_size": 14.2, "mean_absolute_difference_in_changes_between_members_as_percent_of_their_mean_size": 337.5}, "optB88-vdW against r²SCAN+rVV10": {"on_each_member's_sign": {"agree": 3, "disagree": 0}, "on_each_pair's_order": {"agree": 2, "disagree": 0, "too_close_to_tell": 1}, "mean_difference": 0.0467, "mean_absolute_difference_as_percent_of_the_mean_size": 5.0, "mean_absolute_difference_in_changes_between_members_as_percent_of_their_mean_size": 175.0}, "HSE06-D3(BJ) against r²SCAN+rVV10": {"on_each_member's_sign": {"agree": 2, "disagree": 0}, "on_each_pair's_order": {"agree": 1, "disagree": 0}, "mean_difference": 0.0, "mean_absolute_difference_as_percent_of_the_mean_size": 0.0, "mean_absolute_difference_in_changes_between_members_as_percent_of_their_mean_size": 0.0}, "ωB97M-V against r²SCAN+rVV10": {"on_each_member's_sign": {"agree": 2, "disagree": 0}, "on_each_pair's_order": {"agree": 1, "disagree": 0}, "mean_difference": 0.1, "mean_absolute_difference_as_percent_of_the_mean_size": 10.5, "mean_absolute_difference_in_changes_between_members_as_percent_of_their_mean_size": 200.0}}}]}